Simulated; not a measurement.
{"formula": "Ac2Ti2O5S2", "space_group": "I4/mmm", "property": "refractive index and optical absorption", "method": {"name": "r²SCAN by independent particles, moved to HSE06's gap, without excitons, local fields, phonons or spin–orbit coupling", "program": "dft", "known_error": "In our tests on 54 crystals with direct gaps over 1.2 eV, it missed the refractive index measured below the gap by 3% on average, while Abbe numbers were about a quarter too high, and absorption near the edge was often only half the measured."}, "notes": ["The onsets share the error of HSE06's gap. In our tests on 25 oxides of early transition metals to which it gave 2 to 4 eV, HSE06 missed the measured gap, mostly an edge of absorption, by 0.4 eV on average, and was usually too wide.", "Coordinates of k are in the reciprocal axes of the conventional cell.", "The remaining notes are on the crystal's structure and ground state.", "The gap in r²SCAN is typically 20 to 30% too narrow, by our tests.", "With spin–orbit coupling a gap in r²SCAN is usually too narrow, so it needn't be nearer the real one than the gap without."], "caution": "Some of these results are doubtful; see the notes after them.", "structure": {"cell": {"a": 3.971, "c": 23.92}, "sites": [["Ac", "4e", 0, 0, 0.3368], ["Ti", "4e", 0, 0, 0.0747], ["O", "2a", 0, 0, 0], ["O", "8g", 0, 0.5, 0.0914], ["S", "4e", 0, 0, 0.2009]], "relaxed_in": "r²SCAN", "starting_structure": "a guess, made by putting other elements into another crystal's structure, and relaxing or resizing it with learned potentials"}, "values": {"refractive_index_at_long_wavelengths": 2.35, "electronic_permittivity": 5.54, "refractive_index_at_589_nm": 2.5, "refractive_index_at_589_nm_by_polarisation": {"across c": 2.49, "along c": 2.5}, "birefringence_at_long_wavelengths": 0.009, "birefringence_at_589_nm": 0.011, "abbe_number": null, "onset_of_direct_absorption_at_1_per_μm_eV": 2.66, "onset_above_band_gap_eV": 0.65, "onset_of_direct_absorption_at_10_per_μm_eV": 3.78, "direct_absorption_at_589_nm_per_μm": 0.26, "efficiency_of_an_ideal_solar_cell_0.5_μm_thick_by_direct_absorption_percent": 10.9}, "ground_state": {"method": "r²SCAN", "program": "dft", "energy_above_hull_meV_per_atom": 65, "magnetic_order": "none"}, "notes_on_the_results": {"notes": ["Every transition is moved up by 0.82 eV, which makes the least direct gap 2.01 eV, as in HSE06. That is also its band gap.", "The transition across r²SCAN's least direct gap, at the zone-boundary point k = (0, 0, 1), is weak: its Kane energy 2|p|²/m is 0.02 eV, as a mean over polarisations (0.04 across c and 0.00 along c). Several states lie at each end, and the Kane energy is summed over those at one end. The first transition at that point whose mean Kane energy is 1 eV or more lies 1.89 eV higher.", "Direct absorption that is under 1 per μm, but can still matter in a thick piece, begins at the least direct gap of 2.01 eV.", "The polarisations' onsets lie close together: their spread, from where one reaches 1 per μm to where all do, is 0.06 eV.", "Up to 9 eV, the mean ε₂, smoothed by 0.1 eV, has peaks of 6.1 at 4.6 eV, 4.2 at 6.2 eV and 7.4 at 7.6 eV.", "Light of 589 nm lies above the direct gap, so the index there is the real part of a complex one, which we haven't tested and which can change fast with the wavelength. The mean index rises by 0.1387 from 656 to 486 nm, for an Abbe number of 10.8, which doesn't count, since the crystal absorbs at or near those wavelengths.", "Sunlight (AM1.5G) offers 14.3 mA/cm² above the band gap of 2.01 eV, of which a film 500 nm thick on a mirror, with no reflection at its front, absorbs 7.0. With only the radiative loss of a perfect absorber with that gap, a film's efficiency would be 10.9%.", "Spin–orbit coupling, which is left out, narrows the least direct gap by 0.20 eV, and may move the onsets by as much. The absorption at 589 nm could then be much stronger."]}, "run_times": {"this_property": ["HSE06 single point with band energies (11 atoms, 147 k-points, bands at 3 k-points): 36 s on 32 vCPUs (Intel Xeon).", "r²SCAN single point with independent-particle optics, 2 runs (11 atoms, 100 k-points): 21 s (1 k-point for the optics, 50 empty bands) and 3.1 min (73 empty bands, k·p interpolation between the k-points) on 4 vCPUs (Intel Xeon).", "Together these used 33 vCPU-minutes."]}}